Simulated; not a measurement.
{"molecule": "SnBr3I", "what": "The cross section and rate for the ionisation of tribromoiodotin by electrons, with its polarisability, in the gas", "formula": "Br3ISn", "about": "Each species is calculated as one molecule in vacuum, in its lowest form found. Molecules are chosen to fill series, and some have never been made.", "series": ["The ions of MBr3I, in the gas", "The ions of SnIX3, in the gas", "The ions of SnBr3X, in the gas", "The ions of SnBrₙI, in the gas", "The ions of SnBr₄₋ₙIₙ, in the gas"], "method": {"structure": "The lowest form found of the neutral, a singlet, from starts that the learned potential OrbMol-v2 proposed. It was relaxed in ωB97X-D3(BJ), in PySCF.", "cross_section": "The binary-encounter-Bethe (BEB) model of Kim and Rudd (Phys. Rev. A 50, 3954), a formula with no fitted constant, on the binding and kinetic energies of Hartree–Fock orbitals from PySCF 2.15.1. Those are in def2-TZVP. The level with the largest share (92%) of the orbital that ωB97X-D3(BJ)'s ion lacks is moved to ωB97M-V's vertical ionisation energy, as is any that lies above that, and the others keep Hartree–Fock's energies, which are often too deep. The rates depend strongly on those levels, so they're rougher than the peak. It's the total over all the ions that a collision gives, but leaves out excitation followed by autoionisation. Orbitals of like energies are listed together. Atoms beyond Ne have that basis uncontracted, and SBKJC core potentials, after Huo and Kim (Chem. Phys. Lett. 319, 576). Ionisation from those cores is left out.", "on_G₀W₀'s_levels": "The same sum, on ωB97X-D3(BJ)'s orbitals in that basis, with their binding energies from PySCF's G₀W₀ (density-fitted, by analytic continuation), and with no level moved. Each estimates a band of the photoelectron spectrum, without spin–orbit coupling, though beyond about 20 eV a real band often breaks up into satellites. Levels that DFT puts deeper than 40 eV only keep DFT's energies, and are marked so. A level's make-up is Löwdin's, in the free atoms' orbitals.", "dipole_and_polarisability": "ωB97M-V without its VV10 term, in PySCF, with all electrons in x2c-TZVPPall and diffuse functions. The polarisability is the electronic part alone, from the dipole in small static fields."}, "checks_against_measurements": ["On 13 measured peak cross sections of main-group molecules (etchants, CO2 and halides of Si, Ga, Ge and Sn), BEB on Hartree–Fock's levels is off by a mean of 1.54 Å² (20.6%), and it misses the limits that were set beforehand (20% in values, 50% in their differences, and 85% of those with the right sign). Its mean signed error is -9.8%, and its largest is 3.71 Å². Its differences between related molecules are 38% off, and 10 of the 11 that are clearly not zero have the right sign. On those 13, BEB on G₀W₀'s levels is off by 22.7%, and misses the limits too. On 7 more (alcohols, oxides of nitrogen and C2H2), which are too few to judge, the two are off by 12.5% and 20.6%, or 16.1% and 19.5% with a rough value for SiMe4.", "The rates, and the cross sections away from the peak, aren't checked.", "On 240 measured photoelectron bands up to 20 eV, of 50 small closed-shell molecules with no metal (matched in order), G₀W₀ is off by a mean of 0.24 eV (1.6%) and at most 1.0 eV, which passes the limit of 3% that was set beforehand. On 58 measured first bands of closed shells, many with heavy atoms, G₀W₀ is off by a mean of 0.15 eV (1.3%) and at most 0.5 eV, which passes the limit of 3% that was set beforehand. Radicals' aren't checked.", "On 16 measured polarisabilities (of hydrides, halides, three metallocenes and OsO4), ωB97M-V is off by a mean of 0.31 Å³ (3.6%), which passes the limit of 6% that was set beforehand, as do its trends. It had no case like this one, so this counts as unchecked."], "vertical_ionisation_energy_eV": {"ωB97M-V": 10.11, "PBE0-D3(BJ)": 9.92, "r²SCAN-D4": 9.68, "B2GP-PLYP-D3(BJ)": 10.1, "CCSD(T)": 10.15}, "Hartree–Fock_orbitals_[binding_eV,kinetic_eV,electrons]": [[10.9, 14.0, 4, "moved to the ionisation energy"], [11.7, 18.8, 2], [11.8, 17.9, 6], [12.3, 17.0, 4], [13.6, 13.8, 2], [13.9, 15.6, 4], [17.8, 12.6, 2], [25.2, 9.9, 2], [28.3, 13.3, 4], [29.0, 11.6, 2]], "BEB_cross_section_Å²": {"12 eV": 0.85, "15 eV": 4.26, "20 eV": 9.61, "30 eV": 15.7, "50 eV": 19.5, "70 eV": 19.5, "100 eV": 18.1, "200 eV": 13.3, "500 eV": 7.37, "1000 eV": 4.36}, "its_peak": {"eV": 60, "Å²": 19.7}, "BEB_rate_coefficient_for_Maxwellian_electrons_m³_per_s": {"kT = 2 eV": {"value": 6.2e-16, "with_the_methods'_highest_and_lowest_ionisation_energies": [6.1e-16, 7.2e-16]}, "kT = 3 eV": {"value": 5.2e-15, "with_the_methods'_highest_and_lowest_ionisation_energies": [5.2e-15, 5.8e-15]}, "kT = 5 eV": {"value": 3.3e-14, "with_the_methods'_highest_and_lowest_ionisation_energies": [3.3e-14, 3.5e-14]}, "kT = 10 eV": {"value": 1.6e-13, "with_the_methods'_highest_and_lowest_ionisation_energies": [1.6e-13, 1.7e-13]}}, "on_G₀W₀'s_levels": {"G₀W₀_levels_[binding_eV,kinetic_eV,electrons,make-up]": [[10.5, 14.6, 4, "82% I 5p"], [11.1, 18.2, 8, "90% Br 4p"], [11.5, 17.0, 4, "95% Br 4p"], [12.9, 13.6, 2, "41% Br 4p, 33% I 5p"], [13.1, 15.6, 4, "73% Br 4p"], [16.7, 12.6, 2, "38% Br 4p, 35% Sn 5s"], [21.9, 10.2, 2, "82% I 5s"], [24.3, 13.5, 4, "89% Br 4s"], [24.9, 11.6, 2, "80% Br 4s"]], "BEB_cross_section_Å²": {"12 eV": 1.13, "15 eV": 5.09, "20 eV": 10.8, "30 eV": 17.4, "50 eV": 21.3, "70 eV": 21.2, "100 eV": 19.5, "200 eV": 14.3, "500 eV": 7.87, "1000 eV": 4.64}, "its_peak": {"eV": 58, "Å²": 21.5}, "BEB_rate_coefficient_for_Maxwellian_electrons_m³_per_s": {"kT = 2 eV": 7.1e-16, "kT = 3 eV": 6e-15, "kT = 5 eV": 3.8e-14, "kT = 10 eV": 1.8e-13}, "agreement": "Its first level, at 10.48 eV, is 1% above ωB97M-V's vertical ionisation energy without its spin–orbit shift. Its peak is 9% above that on Hartree–Fock's levels, and its rate at kT = 3 eV is 15% above theirs."}, "in_ωB97M-V": {"dipole_moment_D": 0.82, "mean_polarisability_Å³": 20.8}, "atoms_in_ωB97X-D3(BJ)_Å": "Sn 0.000 0.000 0.000; Br 0.610 -2.347 0.119; Br 0.141 0.722 -2.314; Br 1.602 1.280 1.301; I -2.408 0.349 0.919", "run_times": ["ωB97X-D3(BJ) relaxations of a neutral species, with its vibrations, and its single points in four functionals and with spin–orbit coupling, and its ions at that structure, its Hartree–Fock orbitals and its dipole in small fields, in PySCF (5 atoms): 966 s on 8 vCPUs (Intel Xeon).", "ωB97X-D3(BJ) single points of a neutral and its cation, with the neutral's Hartree–Fock orbitals and G0W0 levels, in PySCF (5 atoms): 189 s on 8 vCPUs (AMD EPYC)."]}